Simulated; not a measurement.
{"material": "Fm-3m ZrN(100) on I4/mmm TiH₂(112)", "family": "joints between two conductors", "design": {"substrate": "TiH2", "film": "ZrN", "fit": 1}, "method": "One abrupt interface between two stoichiometric slabs in vacuum, at 0 K, with the film strained to the substrate. Indices are on the axes of each space group's standard setting. Each crystal was relaxed beforehand in r²SCAN+rVV10 in VASP. The learned potential PET-MAD ranked its faces and endings, and with D3 chose the arrangement, and but for magnetic metals and some other magnets set the film's thinning and inner displacements and each slab's far face, which DFT holds as they are. r²SCAN+rVV10 in our DFT code (PAW, 480 eV, dipole correction) relaxed up to 6 Å on each side of the interface, and the same atoms of each slab alone, for up to three pairs of endings. The values are those of the pair with the highest work of separation less the cost of its two cuts, which is the potential's less what the bare slabs gain in DFT.", "check_against_measurements": {"summary": "The works were compared with published values for 30 pairs. The 6 pairs of solid elements, whose values rest on estimated surface energies, were 0.27 J/m² off (root mean square), but the 24 of a metal on a carbide, nitride or boride, mostly measured as liquid drops and then raised by 28% (the median by which the solid metals' calculated surface energies exceed their liquids' measured surface tensions), were 1.3 J/m² too high on average, and their differences hardly beat predicting none (1.15 against 1.26 J/m²). The work functions of 41 faces, nearly all of elements, were 0.31 eV off, and 0.11 eV too low on average. Works between other compounds, and the distance, are unchecked. About a fifth of the library was added after this comparison: most of its magnets, ordered alloys and semimetals, every crystal of over 24 atoms, and those with Pr, Nd or a noble gas.", "properties": {"work of separation": {"bar": "missed, with an error in a change of 1.18 J/m², against a bar of 0.45 and 1.44 for predicting no change", "least_change_taken_as_resolved": "1.45 J/m²"}, "contact potential": {"bar": "missed, with an error in a change of 0.41 eV, against a bar of 0.30 and 0.82 for predicting no change", "least_change_taken_as_resolved": "0.45 eV"}}}, "warnings": ["Nothing tests how far the two crystals would react in time, or whether this interface could be grown. Other faces, endings or oxygen contents can give very different values."], "substrate": {"formula": "TiH2", "space_group": "I4/mmm", "lattice_lengths_A": [3.194, 3.194, 4.168], "face": "(112)", "cells_in_the_ending": 1, "outer_planes_before_relaxing": "TiH₂, TiH₂ at 1.5 Å", "on_the_relaxed_bare_face": "each element's outermost atom lies at a depth of 0.0 Å for H and 0.4 Å for Ti", "bare_work_function_eV": 3.32}, "film": {"formula": "ZrN", "space_group": "Fm-3m", "lattice_lengths_A": [4.58, 4.58, 4.58], "face": "(100)", "cells_in_the_ending": 1, "outer_planes_before_relaxing": "ZrN, ZrN at 2.3 Å", "on_the_relaxed_bare_face": "each element's outermost atom lies at a depth of 0.0 Å for N and 0.2 Å for Zr", "note": "The lattice lengths are the unstrained crystal's, and the bare levels the strained film's.", "bare_work_function_eV": 2.13}, "fit": "4 cells of ZrN(100) on 3 of TiH₂(112), with [001] along [1-10], in 41.6 Å² and 111 atoms; the film is strained by +0.6% and −1.4% in the plane and +0.4% along its normal", "values": {"work_of_separation_J_per_m2": 1.86, "shortest_distance_across_A": 2.23, "contact_potential_eV": -1.19}, "standard_errors": {}, "definitions": {"work_of_separation_J_per_m2": "The energy to part the interface into two relaxed slabs, with the film still strained.", "shortest_distance_across_A": "The shortest distance between an atom of the substrate and one of the film.", "contact_potential_eV": "The film's work function less the substrate's, on the bare faces that join."}, "search": ["the learned potential PET-MAD, with D3's dispersion, relaxed 32 placings, and has a work of separation of 1.67 J/m² for this one", "TiH₂ ends, before relaxing and in one cell of its face, in TiH₂, TiH₂ at 1.5 Å", "ZrN ends, before relaxing and in one cell of its face, in ZrN, ZrN at 2.3 Å"], "other_endings": [], "bonding": "shortest distance across 2.23 Å (N–Ti, the film's atom first); contacts within 1.17 times their covalent radii and 0.7 Å of both atoms' shortest: N–Ti 4.8 per nm² at 2.23 Å, Zr–H 4.8 per nm² at 2.25–2.27 Å, Zr–Ti 7.2 per nm² at 2.84–2.90 Å", "structure": {"cell_A": [[0.0, 4.517, 0.0], [-9.219, 0.0, 0.0], [0.0, 0.0, 38.4]], "symbols": "Ti H H Ti H H Ti H H Ti H H Ti H H Ti H H Ti H H Ti H H Ti H H Ti H H Ti H H Ti H H Ti H H Ti H H Ti H H Ti H H Ti H H Ti H H Ti H H Ti H H Ti H H Zr N Zr N Zr N Zr N Zr N Zr N Zr N Zr N Zr N Zr N Zr N Zr N Zr N Zr N Zr N Zr N Zr N Zr N Zr N Zr N Zr N Zr N Zr N Zr N", "substrate_atoms": 63, "positions_from_the_learned_potential_A": [[-5.62, 4.52, 8.06], [-4.08, 1.08, 7.64], [-4.08, 3.43, 7.65], [-4.11, 2.26, 9.2], [-5.64, 3.31, 9.36], [-5.64, 1.2, 9.36], [-5.69, 4.52, 10.81], [-4.15, 1.14, 10.78], [-4.15, 3.37, 10.78], [-4.24, 2.26, 12.31], [-5.78, 3.39, 12.31], [-5.78, 1.13, 12.31], [-5.82, 0.0, 13.76], [-4.24, 1.13, 13.83], [-4.24, 3.39, 13.83], [-4.22, 2.26, 15.39], [-5.82, 3.2, 15.11], [-5.82, 1.34, 15.1], [-5.81, 0.01, 16.29], [-4.41, 1.17, 16.94], [-4.44, 3.36, 16.94], [-2.54, 4.52, 8.06], [-1.01, 1.08, 7.64], [-1.01, 3.43, 7.65], [-1.03, 2.26, 9.2], [-2.57, 3.31, 9.36], [-2.57, 1.2, 9.36], [-2.61, 4.52, 10.81], [-1.08, 1.14, 10.78], [-1.08, 3.37, 10.78], [-1.17, 2.26, 12.31], [-2.7, 3.39, 12.31], [-2.7, 1.13, 12.31], [-2.71, 4.51, 13.86], [-1.2, 1.16, 13.92], [-1.2, 3.35, 13.92], [-1.21, 2.24, 15.56], [-2.72, 3.41, 15.44], [-2.73, 1.1, 15.44], [-2.94, 4.5, 16.96], [-1.21, 0.97, 17.13], [-1.21, 3.52, 17.16], [-8.69, 4.52, 8.06], [-7.16, 1.08, 7.64], [-7.15, 3.43, 7.65], [-7.18, 2.26, 9.2], [-8.71, 3.31, 9.36], [-8.71, 1.2, 9.36], [-8.76, 4.52, 10.81], [-7.22, 1.14, 10.78], [-7.23, 3.37, 10.78], [-7.31, 2.26, 12.31], [-8.85, 3.39, 12.31], [-8.85, 1.13, 12.31], [-8.92, 0.0, 13.86], [-7.39, 1.13, 13.83], [-7.38, 3.39, 13.83], [-7.42, 2.27, 15.39], [-8.92, 3.41, 15.44], [-8.91, 1.1, 15.44], [-8.69, 4.5, 16.96], [-7.22, 1.16, 16.94], [-7.19, 3.36, 16.94], [-8.13, 4.46, 30.55], [-5.82, 4.46, 30.76], [-8.13, 2.21, 28.36], [-8.12, 4.46, 28.4], [-8.13, 4.46, 26.08], [-1.21, 4.46, 26.08], [-8.13, 2.21, 23.79], [-8.13, 4.46, 23.79], [-8.12, 4.46, 21.46], [-8.13, 2.21, 21.43], [-8.1, 2.21, 19.18], [-8.17, 4.47, 19.09], [-3.52, 4.46, 30.55], [-1.21, 4.46, 30.76], [-3.52, 2.21, 28.36], [-3.52, 4.46, 28.4], [-3.52, 4.46, 26.08], [-5.82, 4.46, 26.08], [-3.52, 2.21, 23.79], [-3.52, 4.46, 23.79], [-3.52, 4.46, 21.46], [-3.51, 2.21, 21.43], [-3.54, 2.21, 19.17], [-3.47, 4.47, 19.09], [-1.21, 2.21, 30.55], [-8.12, 2.21, 30.76], [-1.21, 4.46, 28.36], [-1.21, 2.2, 28.4], [-1.21, 2.21, 26.08], [-3.52, 2.21, 26.08], [-1.21, 4.46, 23.79], [-1.21, 2.21, 23.79], [-1.21, 2.21, 21.54], [-1.21, 4.46, 21.49], [-1.21, 4.46, 19.27], [-1.21, 2.21, 19.41], [-5.82, 2.21, 30.55], [-3.52, 2.21, 30.76], [-5.82, 4.46, 28.36], [-5.82, 2.2, 28.4], [-5.82, 2.21, 26.08], [-8.13, 2.21, 26.08], [-5.82, 4.46, 23.79], [-5.82, 2.21, 23.79], [-5.82, 2.21, 21.51], [-5.82, 4.46, 21.44], [-5.82, 4.46, 19.21], [-5.82, 2.21, 19.27]], "relaxed_positions_A": [[-5.62, 4.52, 8.06], [-4.08, 1.08, 7.64], [-4.08, 3.43, 7.65], [-4.11, 2.26, 9.2], [-5.64, 3.31, 9.36], [-5.64, 1.2, 9.36], [-5.69, 4.52, 10.81], [-4.15, 1.14, 10.78], [-4.15, 3.37, 10.78], [-4.24, 2.26, 12.31], [-5.78, 3.39, 12.31], [-5.78, 1.13, 12.31], [-5.82, -0.0, 13.77], [-4.24, 1.14, 13.83], [-4.24, 3.38, 13.84], [-4.21, 2.25, 15.42], [-5.83, 3.2, 15.15], [-5.83, 1.31, 15.15], [-5.83, -0.0, 16.35], [-4.47, 1.17, 17.02], [-4.49, 3.33, 17.02], [-2.54, 4.52, 8.06], [-1.01, 1.08, 7.64], [-1.01, 3.43, 7.65], [-1.03, 2.26, 9.2], [-2.57, 3.31, 9.36], [-2.57, 1.2, 9.36], [-2.61, 4.52, 10.81], [-1.08, 1.14, 10.78], [-1.08, 3.37, 10.78], [-1.17, 2.26, 12.31], [-2.7, 3.39, 12.31], [-2.7, 1.13, 12.31], [-2.71, 4.51, 13.87], [-1.2, 1.17, 13.94], [-1.2, 3.34, 13.95], [-1.22, 2.25, 15.63], [-2.72, 3.4, 15.48], [-2.72, 1.09, 15.48], [-3.02, 4.5, 17.03], [-1.22, 0.99, 17.2], [-1.22, 3.49, 17.2], [-8.69, 4.52, 8.06], [-7.16, 1.08, 7.64], [-7.15, 3.43, 7.65], [-7.18, 2.26, 9.2], [-8.71, 3.31, 9.36], [-8.71, 1.2, 9.36], [-8.76, 4.52, 10.81], [-7.22, 1.14, 10.78], [-7.23, 3.37, 10.78], [-7.31, 2.26, 12.31], [-8.85, 3.39, 12.31], [-8.85, 1.13, 12.31], [-8.92, -0.0, 13.86], [-7.38, 1.13, 13.83], [-7.38, 3.38, 13.83], [-7.44, 2.25, 15.41], [-8.93, 3.4, 15.48], [-8.93, 1.09, 15.48], [-8.64, 4.5, 17.03], [-7.18, 1.18, 17.02], [-7.17, 3.32, 17.02], [-8.13, 4.49, 30.59], [-5.83, 4.48, 30.8], [-8.13, 2.23, 28.41], [-8.13, 4.48, 28.44], [-8.13, 4.49, 26.13], [-1.22, 4.49, 26.13], [-8.13, 2.23, 23.83], [-8.13, 4.49, 23.83], [-8.16, 4.49, 21.49], [-8.12, 2.23, 21.44], [-8.14, 2.23, 19.11], [-8.16, 4.49, 19.21], [-3.52, 4.49, 30.59], [-1.22, 4.48, 30.8], [-3.52, 2.23, 28.41], [-3.52, 4.48, 28.44], [-3.52, 4.49, 26.13], [-5.83, 4.49, 26.13], [-3.52, 2.23, 23.83], [-3.52, 4.49, 23.83], [-3.5, 4.49, 21.49], [-3.53, 2.23, 21.44], [-3.51, 2.23, 19.11], [-3.49, 4.49, 19.21], [-1.22, 2.23, 30.59], [-8.13, 2.23, 30.8], [-1.22, 4.48, 28.41], [-1.22, 2.23, 28.44], [-1.22, 2.23, 26.13], [-3.52, 2.23, 26.13], [-1.22, 4.49, 23.83], [-1.22, 2.23, 23.83], [-1.22, 2.23, 21.58], [-1.22, 4.49, 21.5], [-1.22, 4.49, 19.22], [-1.22, 2.23, 19.44], [-5.83, 2.23, 30.59], [-3.52, 2.23, 30.8], [-5.83, 4.48, 28.41], [-5.83, 2.23, 28.44], [-5.83, 2.23, 26.13], [-8.13, 2.23, 26.13], [-5.83, 4.49, 23.83], [-5.83, 2.23, 23.83], [-5.83, 2.23, 21.56], [-5.83, 4.49, 21.46], [-5.83, 4.48, 19.25], [-5.83, 2.23, 19.33]], "largest_force_eV_per_A": 0.043}, "run_times": ["structure search with the learned potential PET-MAD and D3 (111 atoms): 151 s on 16 vCPUs (AMD EPYC).", "r²SCAN+rVV10 relaxation of a slab in our DFT code, 3 runs (48 to 111 atoms): 47 to 95 s each on 16 vCPUs (AMD EPYC, Intel Xeon).", "r²SCAN+rVV10 single point of a slab in our DFT code, 3 runs (48 to 111 atoms): 25 to 155 s each on 16 vCPUs (AMD EPYC)."]}